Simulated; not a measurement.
{"formula": "Na2Cu5Si4O14", "space_group": "P-1", "property": "refractive index and optical absorption", "method": {"name": "r²SCAN by independent particles, moved to HSE06's gap, without excitons, local fields, phonons or spin–orbit coupling", "program": "dft", "known_error": "We have no test on magnets, and in our tests on 54 other crystals with direct gaps over 1.2 eV, it missed the refractive index measured below the gap by 3% on average."}, "notes": ["The onsets share the error of HSE06's gap. In our tests on nine magnetic oxides of copper, HSE06's gap was always wider than the measured one, by 1.4 eV on average.", "The remaining notes are on the crystal's structure and ground state.", "r²SCAN can choose the wrong magnetic order, or give one to a crystal that really has none."], "caution": "Some of these results are doubtful; see the notes after them.", "values": {"refractive_index_at_long_wavelengths": 1.73, "electronic_permittivity": 2.99, "refractive_index_at_589_nm": 1.76, "refractive_index_at_589_nm_by_polarisation": {"at 28° from b": 1.65, "at 63° from b": 1.81, "at 40° from a": 1.82}, "birefringence_at_long_wavelengths": 0.141, "birefringence_at_589_nm": 0.165, "abbe_number": 27, "onset_of_direct_absorption_at_1_per_μm_eV": 4.05, "onset_above_band_gap_eV": 0.01, "onset_of_direct_absorption_at_10_per_μm_eV": 4.12, "direct_absorption_at_589_nm_per_μm": 0, "efficiency_of_an_ideal_solar_cell_0.5_μm_thick_by_direct_absorption_percent": 0.0}, "structure": {"cell": {"a": 5.785, "b": 7.798, "c": 8.003, "alpha": 63.71, "beta": 87.16, "gamma": 69.03}, "sites": [["Na", "2i", 0.2712, 0.8661, 0.4414], ["Cu", "1a", 0, 0, 0], ["Cu", "2i", 0.0832, 0.6071, 0.8197], ["Cu", "2i", 0.3114, 0.5673, 0.2728], ["Si", "2i", 0.1911, 0.2119, 0.5903], ["Si", "2i", 0.485, 0.7596, 0.8627], ["O", "2i", 0.0122, 0.7969, 0.2567], ["O", "2i", 0.0762, 0.1938, 0.4218], ["O", "2i", 0.2207, 0.362, 0.0543], ["O", "2i", 0.3012, 0.3907, 0.5274], ["O", "2i", 0.3051, 0.7788, 0.0218], ["O", "2i", 0.4068, 0.6387, 0.7647], ["O", "2i", 0.437, 0.9942, 0.7038]], "relaxed_in": "r²SCAN", "starting_structure": "a calculated one from the Materials Project"}, "ground_state": {"method": "r²SCAN", "program": "dft", "energy_above_hull_meV_per_atom": 29, "magnetic_order": "antiferromagnetic"}, "notes_on_the_results": {"notes": ["Every transition is moved up by 2.40 eV, which makes the least direct gap 4.04 eV, as in HSE06. That is also its band gap.", "The transition across r²SCAN's least direct gap is forbidden or nearly so: its Kane energy 2|p|²/m is under 0.01 eV. No transition at that point up to 3.0 eV higher has a mean Kane energy of 1 eV. But absorption is strong just above that gap, so the transition across the least direct gap doesn't describe the edge.", "The polarisations' onsets lie close together: their spread, from where one reaches 1 per μm to where all do, is 0.04 eV.", "Up to 11 eV, the mean ε₂, smoothed, has peaks of 1.3 at 4.3 eV, 1.3 at 7.8 eV and 2.1 at 10.4 eV.", "The shift exceeds the gap that it corrects, so the strength of the absorption near the edge is uncertain. Where that absorption is strong, the index is uncertain too, even at long wavelengths. In a magnet one shift for all transitions is crude, and those within an ion's own shell, which colour many such crystals, are missing.", "The remaining notes are on the crystal's structure and ground state.", "Without a U, the gap in r²SCAN of a compound with moments on an open d shell can be several times too narrow."]}, "run_times": {"this_property": ["HSE06 single point with band energies (50 atoms, 16 k-points, bands at 4 k-points, spin-polarised): 20 min on 32 vCPUs (AMD EPYC).", "r²SCAN single point with independent-particle optics, 2 runs (50 atoms, 96 k-points, spin-polarised): 6.3 min (1 k-point for the optics, 68 empty bands) and 63 min (135 empty bands) on 16 vCPUs (Intel Xeon).", "Together these used 29 vCPU-hours."]}}